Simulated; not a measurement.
{"material": "amorphous Ge₁₇Ag₁₀S₇₃", "nominal_atomic_percent": {"Ag": 10.0, "Ge": 17.0, "S": 73.0}, "how_its_cells_were_made": "The learned potential PET-MAD-S 1.6 cooled 6 melts of about 100 atoms (starting temperature 1100 to 1600 K) at 12 to 17 K/ps, under 1 GPa and with its pressure corrected to DFT's, to 45% of their starting temperature, and then to 300 K in a few ps. VASP, in r²SCAN+rVV10 without spin, then relaxed each glass's atoms and volume at 0 K. The melts were cooled under a load, which was chosen to bring six trial glasses near their measured densities. So fast a quench leaves more disorder than a real glass has, and the composition may really crystallise or unmix.", "cell": "Number 5 of 6. One cell's values scatter about the glass's.", "atoms_in_the_cell": {"Ag": 10, "Ge": 17, "S": 73}, "structure": {"method": "A learned potential's quench, last relaxed in r²SCAN+rVV10 by our DFT code.", "cubic_cell_side_angstrom": 13.594, "positions_angstrom": {"Ag": [[12.0, 7.77, 4.03], [7.46, 7.95, 10.34], [9.81, 8.14, 8.33], [5.27, 10.82, 3.92], [12.37, 10.34, 9.58], [6.46, 4.04, 10.3], [4.01, 7.78, 6.46], [3.89, 1.79, 8.25], [7.17, 10.21, 0.47], [3.22, 8.87, 3.52]], "Ge": [[8.12, 7.11, 1.68], [8.79, 9.77, 3.93], [7.0, 9.77, 7.11], [13.11, 0.21, 0.32], [9.97, 0.72, 1.4], [4.55, 0.92, 13.2], [2.11, 8.92, 9.58], [11.42, 11.11, 1.6], [4.88, 10.1, 11.44], [2.22, 2.73, 4.6], [6.6, 1.59, 2.44], [2.36, 5.5, 3.71], [0.63, 0.06, 6.17], [5.87, 2.99, 5.36], [11.87, 6.36, 10.59], [9.25, 5.92, 12.77], [11.62, 13.38, 8.33]], "S": [[10.52, 1.66, 7.67], [2.33, 12.14, 6.23], [1.4, 4.58, 5.53], [13.38, 5.47, 1.45], [5.98, 7.83, 1.36], [7.5, 1.49, 5.69], [10.5, 1.04, 3.57], [1.29, 11.02, 9.38], [8.03, 1.64, 0.72], [8.83, 10.51, 6.01], [4.32, 8.76, 9.74], [5.02, 10.02, 6.2], [1.12, 6.75, 2.3], [8.36, 5.0, 1.04], [0.74, 8.87, 4.73], [11.33, 5.18, 12.42], [11.01, 10.2, 3.62], [11.56, 4.24, 4.12], [5.41, 2.88, 12.44], [12.33, 12.55, 6.34], [4.48, 12.26, 10.91], [9.75, 12.22, 0.63], [2.71, 12.09, 8.23], [6.06, 12.78, 7.67], [7.02, 11.29, 8.77], [7.02, 9.92, 11.7], [11.2, 5.13, 8.78], [7.01, 0.2, 4.17], [1.1, 7.97, 11.35], [0.54, 6.13, 10.63], [12.4, 5.9, 7.32], [4.12, 6.69, 4.13], [6.04, 0.7, 8.99], [2.84, 3.48, 9.63], [11.5, 1.76, 0.16], [11.64, 5.67, 2.56], [0.77, 1.11, 4.21], [9.43, 2.04, 9.39], [13.51, 0.56, 9.35], [4.36, 5.35, 0.67], [0.59, 9.31, 6.63], [7.42, 10.94, 2.73], [11.09, 8.39, 10.48], [4.2, 4.97, 9.45], [3.61, 9.6, 13.26], [3.79, 4.18, 12.75], [0.7, 1.62, 7.76], [8.62, 7.51, 3.83], [6.26, 3.64, 3.26], [9.34, 8.03, 0.06], [7.55, 2.36, 8.71], [7.4, 7.76, 7.85], [3.1, 11.08, 2.55], [3.99, 1.79, 5.68], [0.56, 9.77, 0.62], [2.74, 3.57, 2.64], [5.55, 6.81, 13.26], [4.28, 11.19, 0.87], [5.91, 13.07, 12.17], [10.54, 12.0, 9.52], [4.41, 5.39, 7.38], [13.01, 12.55, 2.19], [9.95, 3.0, 3.91], [4.62, 0.72, 1.82], [6.24, 4.8, 6.66], [1.11, 11.21, 12.7], [1.26, 1.63, 0.15], [2.48, 0.72, 12.35], [12.22, 9.4, 0.3], [8.26, 5.67, 10.85], [11.61, 7.62, 6.61], [13.02, 12.27, 12.27], [1.64, 7.77, 7.66]]}}, "density": {"method": "The volume that VASP's r²SCAN+rVV10 gave after the learned potential's quench.", "known_error": "It was about 4% under the measured density in 32 chalcogenide glasses and films.", "g_per_cm3": 3.08}, "thermal_conductivity": {"method": "Calculated by the harmonic theory of Allen and Feldman, in r²SCAN+rVV10 without spin, by our plane-wave PAW DFT code. That relaxed the cell's atoms again at its volume, to 0.003 eV/Å, and found its force constants by perturbation theory, at 420 eV and Γ. They were interpolated to 4×4×4 wavevectors. The long-ranged forces of the Born charges are left out in this cell, where the filled and empty levels at that k-point, which may be a defect's, lie within 0.5 eV, and the levels there are smeared by 0.05 eV. A mode's diffusivity sums its couplings to the others by the heat flux, and we gave that sum's delta function a Gaussian's standard deviation of 0.58 meV, which is four spacings of the lower half of the modes. The modes have Bose–Einstein statistics, and the structure is frozen at every temperature. Anharmonicity, the long free paths of sound waves, any electrons' heat and a film's interfaces are left out.", "known_error": "It usually reads low, and it failed its check on changes. For about 35 chalcogenide glasses and films at room temperature, it gave a median of about 0.75 of the measured value, and 0.6 to 1.15 for eight in ten. Most bulk selenides read about 0.7, as did Ge₂Sb₂Te₅, the best-measured film, while one laboratory's films and two Te-rich glasses mostly read high. It followed the changes among bulk Ge–Ga–Se glasses, but among like tellurides it did worse than assuming none. Other temperatures are unchecked, and many such glasses soften or crystallise below 600 K.", "at_300_k_w_per_m_k": 0.19, "along_x_y_and_z_at_300_k_w_per_m_k": [0.219, 0.17, 0.179], "by_temperature_w_per_m_k": {"100 K": 0.16, "150 K": 0.175, "200 K": 0.183, "250 K": 0.187, "300 K": 0.19, "400 K": 0.192, "500 K": 0.193, "600 K": 0.194}}, "run_times": ["r²SCAN+rVV10 relaxation, perturbation theory and Allen–Feldman sums in our DFT code (100 atoms): 666 s on 16 vCPUs (AMD EPYC)."]}